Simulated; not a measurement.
{"formula": "CaHf5N6", "space_group": "C2/m", "property": "optical response and colour of a metal", "method": {"name": "r²SCAN", "program": "dft", "known_error": "In our tests on 21 metals, its reflectance near 633 nm missed the measured one by 4 percentage points in the median, but by 19 to 28 in copper, TiN and AuAl₂, and in an earlier test by 38 in VN."}, "notes": ["The spectrum is that of independent particles, without local fields or spin–orbit coupling. The free electrons' damping isn't calculated, but taken as 0.1 eV. The transitions between bands are smeared by 0.1 eV, and their lifetimes, which would smooth peaks and dips, are left out.", "A reflectance is a flat surface's at normal incidence, and the colour is that of its mirror reflection in daylight. They and ε are means over polarisations. The film is free-standing and has that mean ε, and the sunlight is AM1.5G. The sphere is far smaller than the wavelength, and a value for a range is a mean over photon energy. The dip is the lowest clear local minimum from 390 to 750 nm, and its place is only rough.", "The lowest plasmon is taken as the first energy at which ε₁ rises through zero with an ε₂ under 2, or under 5 if that zero is sharp. The strongest peak of energy loss can lie far higher."], "structure": {"cell": {"a": 5.588, "b": 9.673, "c": 5.596, "beta": 109.45}, "sites": [["Ca", "2a", 0, 0, 0], ["Hf", "2d", 0, 0.5, 0.5], ["Hf", "4g", 0, 0.3345, 0], ["Hf", "4h", 0, 0.1632, 0.5], ["N", "4i", 0.2593, 0, 0.7465], ["N", "8j", 0.2413, 0.3282, 0.7403]], "relaxed_in": "r²SCAN", "starting_structure": "a calculated one from the Alexandria database"}, "values": {"unscreened_plasma_energy_of_free_electrons_eV": 6.17, "least_unscreened_plasma_energy_over_polarisations_eV": 5.53, "polarisation_of_plasmon_and_onset": "in the direction in which the crystal conducts best", "lowest_plasmon_eV": 2.86, "interband_onset_eV": null, "width_of_clear_window_above_plasmon_eV": 0.22, "reflectance_percent": {"450 nm": 50, "550 nm": 85, "633 nm": 89, "650 nm": 90}, "permittivity_at_633_nm": {"ε1": -10, "ε2": 2.1}, "dip_in_reflectance": {"wavelength_nm": 410, "reflectance_percent": 5}, "interband_ε2": {"0.5 eV": 70, "0.75 eV": 50, "1 eV": 17, "1.25 eV": 7.4, "1.5 eV": 3.9, "2 eV": 1.5, "3 eV": 0.82, "5 eV": 3.7}, "plasmonic_quality_−ε1/ε2_at_633_nm": 4.8, "colour_CIELAB": {"L*": 94, "a*": -10, "b*": 31, "C*": 33}, "sunlight_absorbed_by_an_opaque_piece_percent": 20, "daylight_through_a_10_nm_film_percent": 75, "width_of_hyperbolic_range_eV": 0.0, "absorption_of_a_small_sphere_in_water_um2_per_um3": {"400 to 700 nm": 58, "700 to 1350 nm": 1.8}, "mean_interband_ε2_from_800_to_2500_nm": 26}, "ground_state": {"method": "r²SCAN", "program": "dft", "energy_above_hull_meV_per_atom": 28, "magnetic_order": "none"}, "notes_on_the_results": {"notes": ["The free electrons' plasma energy is 6.17 eV (6.9 at 46° from c, 6.1 along b and 5.5 at 26° from a). The plasmon is given for light polarised in the direction in which the crystal conducts best. With the transitions between bands, the lowest plasmon lies at 2.86 eV, where that polarisation's ε₁ rises through zero and ε₂, with the free electrons' part, is 0.77.", "For light polarised in the direction in which the crystal conducts best, the ε₂ of the transitions between bands is already over 1 at 0.3 eV, the lowest energy that is looked at, so no onset is given. But it falls under 1 higher up. Counting only energies below 5 eV, it stays there longest from 1.77 eV, and that stretch ends at 3.09 eV. It stays under 1 from the plasmon up to 3.09 eV, which is a clear window of 0.22 eV.", "At 633 nm, depending on the polarisation, the reflectance runs from 88 to 92%, a contrast of 4 points.", "Between 0.5 and 5 eV, a small sphere of it in water absorbs with its most prominent peak at 2.46 eV, where its cross-section for each volume is 259 μm² per μm³ and ε is −3.4 + 0.81i for the polarisation that absorbs most. The sphere's plasmon needs ε₁ near −3.5 and a small ε₂."]}, "run_times": {"this_property": ["r²SCAN single point with independent-particle optics (12 atoms, 8×8×8 k-mesh, 165 bands, k·p interpolation between the k-points): 1.9 min on 16 vCPUs (AMD EPYC)."]}}